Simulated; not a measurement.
{"formula": "Mg4P6N12S", "space_group": "I-43m", "property": "infrared spectrum", "method": {"name": "r²SCAN, from the harmonic vibrations at Γ and the Born charges", "program": "dft", "known_error": "In our tests of r²SCAN on 200 measured infrared and Raman lines of 41 crystals, half of the frequencies were within 1.6% and nine in ten within 7%, soft ones worst, but no intensity was compared with a measurement."}, "notes": ["By symmetry, the optical modes are 3A1 + 5E, seen in Raman spectra alone; 10T2, seen in both Raman and infrared spectra; and 2A2 + 7T1, seen in neither.", "Only a few kinds of bond are examined in naming a mode's motion, so it may also stretch others.", "The lines are at their harmonic, transverse frequencies. Stability away from Γ wasn't calculated. Intensities are areas, averaged over directions and for a mole of the formula as it's written. A relative one has the largest as 100, and is null where symmetry forbids the line. Only the main shares of the kinetic energy are given.", "The remaining notes are on the crystal's structure and ground state.", "The gap in r²SCAN is typically 20 to 30% too narrow, by our tests."], "structure": {"cell": {"a": 8.285}, "sites": [["Mg", "8c", 0.1713, 0.1713, 0.1713], ["P", "12d", 0.25, 0.5, 0], ["N", "24g", 0.1428, 0.1428, 0.4173], ["S", "2a", 0, 0, 0]], "relaxed_in": "r²SCAN", "starting_structure": "a measured one from the Crystallography Open Database"}, "values": {"infrared_active_lines": 10, "strongest_line_cm-1": 1035, "its_intensity_km_per_mol": 14046, "total_intensity_km_per_mol": 28044, "highest_polar_longitudinal_frequency_cm-1": 1175, "lines": [{"frequency_cm-1": 173, "symmetry": "T1", "relative_intensity": null, "raman_active": false, "kinetic_energy": "Mg 38%, N 38%, P 25%"}, {"frequency_cm-1": 190, "symmetry": "T2", "relative_intensity": 0, "raman_active": true, "kinetic_energy": "S 47%, Mg 35%"}, {"frequency_cm-1": 214, "symmetry": "T2", "relative_intensity": 3, "raman_active": true, "kinetic_energy": "N 58%, Mg 21%"}, {"frequency_cm-1": 287, "symmetry": "E", "relative_intensity": null, "raman_active": true, "kinetic_energy": "Mg 95%"}, {"frequency_cm-1": 296, "symmetry": "A2", "relative_intensity": null, "raman_active": false, "kinetic_energy": "P 78%, N 22%"}, {"frequency_cm-1": 300, "symmetry": "T1", "relative_intensity": null, "raman_active": false, "kinetic_energy": "N 44%, Mg 32%, P 25%"}, {"frequency_cm-1": 308, "symmetry": "A1", "relative_intensity": null, "raman_active": true, "kinetic_energy": "Mg 76%, N 24%"}, {"frequency_cm-1": 314, "symmetry": "T2", "relative_intensity": 0, "raman_active": true, "kinetic_energy": "Mg 50%, N 28%"}, {"frequency_cm-1": 345, "symmetry": "T2", "relative_intensity": 10, "raman_active": true, "kinetic_energy": "Mg 51%, S 27%, N 21%"}, {"frequency_cm-1": 397, "symmetry": "T1", "relative_intensity": null, "raman_active": false, "kinetic_energy": "N 47%, P 37%, Mg 16%"}, {"frequency_cm-1": 404, "symmetry": "E", "relative_intensity": null, "raman_active": true, "kinetic_energy": "N 78%, P 21%"}, {"frequency_cm-1": 431, "symmetry": "A1", "relative_intensity": null, "raman_active": true, "kinetic_energy": "N 80%, Mg 20%"}, {"frequency_cm-1": 450, "symmetry": "T2", "relative_intensity": 3, "raman_active": true, "kinetic_energy": "N 76%"}, {"frequency_cm-1": 532, "symmetry": "T1", "relative_intensity": null, "raman_active": false, "kinetic_energy": "P 54%, N 33%"}, {"frequency_cm-1": 567, "symmetry": "T2", "relative_intensity": 26, "raman_active": true, "kinetic_energy": "P 49%, N 47%"}, {"frequency_cm-1": 603, "symmetry": "T2", "relative_intensity": 10, "raman_active": true, "kinetic_energy": "N 46%, P 45%"}, {"frequency_cm-1": 674, "symmetry": "E", "relative_intensity": null, "raman_active": true, "kinetic_energy": "P 50%, N 47%"}, {"frequency_cm-1": 714, "symmetry": "A1", "relative_intensity": null, "raman_active": true, "kinetic_energy": "N 96%"}, {"frequency_cm-1": 735, "symmetry": "T1", "relative_intensity": null, "raman_active": false, "kinetic_energy": "N 71%, P 28%"}, {"frequency_cm-1": 759, "symmetry": "E", "relative_intensity": null, "raman_active": true, "kinetic_energy": "N 83%, P 16%"}, {"frequency_cm-1": 851, "symmetry": "T2", "relative_intensity": 34, "raman_active": true, "kinetic_energy": "P 57%, N 43%", "motion": "stretches P–N"}, {"frequency_cm-1": 898, "symmetry": "T2", "relative_intensity": 13, "raman_active": true, "kinetic_energy": "N 51%, P 49%", "motion": "stretches P–N"}, {"frequency_cm-1": 983, "symmetry": "A2", "relative_intensity": null, "raman_active": false, "kinetic_energy": "N 78%, P 22%", "motion": "stretches P–N"}, {"frequency_cm-1": 1035, "symmetry": "T2", "relative_intensity": 100, "raman_active": true, "kinetic_energy": "N 84%, P 16%", "motion": "stretches P–N"}, {"frequency_cm-1": 1051, "symmetry": "T1", "relative_intensity": null, "raman_active": false, "kinetic_energy": "N 84%, P 16%", "motion": "stretches P–N"}, {"frequency_cm-1": 1141, "symmetry": "E", "relative_intensity": null, "raman_active": true, "kinetic_energy": "N 89%", "motion": "stretches P–N"}, {"frequency_cm-1": 1165, "symmetry": "T1", "relative_intensity": null, "raman_active": false, "kinetic_energy": "N 84%, P 16%", "motion": "stretches P–N"}]}, "ground_state": {"method": "r²SCAN", "program": "dft", "energy_above_hull_meV_per_atom": 0, "magnetic_order": "none"}, "notes_on_the_results": {"notes": ["The Born charges, as means over directions and each element's atoms, are 2.01 for Mg, 3.85 for P, −2.46 for N and −1.65 for S. A line's dipole needn't follow from the mean Born charges, since their principal values run from −3.73 to −1.58 for N. A flat surface's strongest phonon polariton, at which the permittivity is −1, lies at 1142 cm⁻¹."]}, "run_times": {"this_property": ["r²SCAN DFPT Γ-point phonons, permittivity and Born charges with their ground state (23 atoms, 32 k-points, further k-points of its own for the field's response): 92 s on 16 vCPUs (Intel Xeon)."]}}